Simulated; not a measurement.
{"formula": "Na2MnFe2(PO4)3", "space_group": "C2/c", "property": "refractive index and optical absorption", "method": {"name": "r²SCAN+U by independent particles, moved to HSE06's gap, without excitons, local fields, phonons or spin–orbit coupling", "program": "dft", "known_error": "We have no test on magnets, and in our tests on 54 other crystals with direct gaps over 1.2 eV, it missed the refractive index measured below the gap by 3% on average."}, "notes": ["HSE06 can hold up moments and open a false gap in a compound that is really a metal, as many with one d electron or a mixed valence are.", "The onsets share the error of HSE06's gap. In our tests on 44 magnetic insulators of 3d metals, HSE06 missed the measured gap, mostly an edge of absorption, by 0.7 eV on average, and was usually too wide.", "The remaining notes are on the crystal's structure and ground state.", "In our tests on oxides, the gap in r²SCAN with a U missed measured ones by 0.5 eV on average, and was about as often too wide as too narrow.", "r²SCAN+U can choose the wrong magnetic order, or give one to a crystal that really has none."], "caution": "Some of these results are doubtful; see the notes after them.", "values": {"refractive_index_at_long_wavelengths": 2.05, "electronic_permittivity": 4.19, "refractive_index_at_589_nm": 1.57, "refractive_index_at_589_nm_by_polarisation": {"at 24° from b": 1.45, "at 32° from c": 1.48, "at 44° from a": 1.76}, "birefringence_at_long_wavelengths": 0.506, "birefringence_at_589_nm": 0.316, "abbe_number": null, "onset_of_direct_absorption_at_1_per_μm_eV": 1.1, "onset_above_band_gap_eV": 0.0, "onset_of_direct_absorption_at_10_per_μm_eV": 1.1, "direct_absorption_at_589_nm_per_μm": 0.58, "efficiency_of_an_ideal_solar_cell_0.5_μm_thick_by_direct_absorption_percent": 12.9}, "structure": {"cell": {"a": 11.897, "b": 12.506, "c": 6.535, "beta": 114.01}, "sites": [["Na", "4a", 0, 0, 0], ["Na", "4e", 0, 0.4817, 0.25], ["Mn", "4e", 0, 0.7698, 0.25], ["Fe", "8f", 0.221, 0.3374, 0.627], ["P", "4e", 0, 0.2123, 0.25], ["P", "8f", 0.2347, 0.3936, 0.1191], ["O", "8f", 0.0432, 0.2841, 0.4615], ["O", "8f", 0.1011, 0.1373, 0.2478], ["O", "8f", 0.1285, 0.096, 0.8299], ["O", "8f", 0.1636, 0.3359, 0.8921], ["O", "8f", 0.1706, 0.4978, 0.6059], ["O", "8f", 0.2223, 0.326, 0.3085]], "relaxed_in": "r²SCAN+U (U = 1.7 eV on Mn and 2.5 eV on Fe)", "starting_structure": "a calculated one from the Materials Cloud three-dimensional crystals database, as copied in the data set Massive Atomic Diversity"}, "ground_state": {"method": "r²SCAN+U", "program": "dft", "energy_above_hull_meV_per_atom": 0, "magnetic_order": "antiferromagnetic"}, "notes_on_the_results": {"notes": ["Every transition is moved up by 0.58 eV, which makes the least direct gap 1.10 eV, as in HSE06. That is also its band gap.", "The transition across r²SCAN+U's least direct gap is weak: its Kane energy 2|p|²/m is 0.08 eV, as a mean over polarisations. No transition at that point up to 3.0 eV higher has a mean Kane energy of 1 eV. But absorption is strong just above that gap, so the transition across the least direct gap doesn't describe the edge.", "Some polarisation reaches 1 per μm at 1.10 eV, but from 2.12 to 2.66 eV none does, and only at 3.59 eV do they all. The first polarisation lies at 9° from b and the last at 24° from a, 81° apart. In between, the strongest absorption falls back to 0.00 per μm, at 1.54 eV.", "Up to 8 eV, the mean ε₂, smoothed by 0.1 eV, has peaks of 7.4 at 1.2 eV and 1.1 at 6.4 eV.", "Light of 589 nm lies above the direct gap, so the index there is the real part of a complex one, which we haven't tested and which can change fast with the wavelength. The mean index rises by 0.1588 from 656 to 486 nm, for an Abbe number of 3.6, which doesn't count, since the crystal absorbs at or near those wavelengths.", "Sunlight (AM1.5G) offers 44.2 mA/cm² above the band gap of 1.10 eV, of which a film 500 nm thick on a mirror, with no reflection at its front, absorbs 17.9. With only the radiative loss of a perfect absorber with that gap, a film's efficiency would be 12.9%. That is as uncertain as the absorption near the edge.", "The shift exceeds the gap that it corrects, so the strength of the absorption near the edge is uncertain. Where that absorption is strong, the index is uncertain too, even at long wavelengths. In a magnet one shift for all transitions is crude, and those within an ion's own shell, which colour many such crystals, are missing.", "A weaker band lies below the main absorption, and the onset at 1 per μm may be either's."]}, "run_times": {"this_property": ["HSE06 single point with band energies (80 atoms, 6 k-points, bands at 3 k-points, spin-polarised): 2.2 min on 32 vCPUs (AMD EPYC).", "r²SCAN+U single point with independent-particle optics (80 atoms, 48 k-points, 12-point k-mesh for the optics, 570 bands, k·p interpolation between the k-points, spin-polarised): 5.2 min on 16 vCPUs (AMD EPYC).", "r²SCAN+U single point with independent-particle optics (80 atoms, 48 k-points, 1 k-point for the optics, 157 empty bands, spin-polarised): 15 min on 16 vCPUs (AMD EPYC).", "Together these used 6.5 vCPU-hours."]}}